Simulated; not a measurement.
{"formula": "Y2IrAu", "space_group": "Fm-3m", "property": "plasma frequency and Fermi velocity", "method": {"name": "r²SCAN", "program": "The DFT code and BoltzTraP2 26.3.1", "known_error": "In our tests on 28 metals, its plasma frequencies missed the measured ones by 13% in the median and were mostly too high, most of all in the magnets Fe and FeSn, at 1.7 and 2.6 times the measured."}, "notes": ["BoltzTraP2 interpolated the bands from 84 irreducible k-points. The sums over the Fermi surface are at 300 K, without spin–orbit coupling. The plasma frequency is Drude's, unscreened. All electrons are taken to have one mean free path λ, which isn't calculated. Correlations that make electrons heavier are left out."], "caution": "The crystal's structure or ground state is in some doubt; see the notes after the results.", "values": {"plasma_frequency_eV": 5.73, "rms_fermi_velocity_1e5_m_per_s": 7.17, "resistivity_times_mean_free_path_1e-16_ohm_m2": 11.1}, "structure": {"cell": {"a": 6.995}, "sites": [["Y", "8c", 0.25, 0.25, 0.25], ["Ir", "4a", 0, 0, 0], ["Au", "4b", 0.5, 0.5, 0.5]], "relaxed_in": "r²SCAN", "starting_structure": "a calculated one from the Materials Project"}, "ground_state": {"method": "r²SCAN", "program": "dft", "energy_above_hull_meV_per_atom": 31, "magnetic_order": "none"}, "notes_on_the_results": {"notes": ["On their own k-mesh, these sums have 0.52 states per eV and atom at the Fermi level.", "The remaining notes are on the crystal's structure and ground state.", "Another structure of this formula, one from Alexandria in space group P4/mmm, lies 19 meV per atom below the crystal."]}, "run_times": {"this_property": ["r²SCAN single point with band energies, 3 runs (4 atoms, 8×8×8 k-mesh): from 7 s (bands at 45 k-points) to 10 s (bands at 320 k-points) on 4 vCPUs (AMD EPYC), summing to 24 s.", "BoltzTraP2, band interpolation and Boltzmann transport, 2 runs (4 atoms, 3 bands): 11 s (45 irreducible k-points) and 11 s (84 irreducible k-points) on 4 vCPUs (AMD EPYC).", "Together these used 3.1 vCPU-minutes."]}}